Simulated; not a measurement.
{"formula": "Y2MgSe4", "space_group": "Fd-3m", "property": "quasiparticle band gap", "method": {"name": "G₀W₀ from r²SCAN, without phonons or spin–orbit coupling, but for the values that name the coupling", "program": "dft", "known_error": "In our tests on 44 semiconductors without heavy atoms, none an oxide, G₀W₀ from r²SCAN missed the measured band gap by 0.15 eV on average, and was more often too wide."}, "notes": ["For the gap with spin–orbit coupling, each band edge is moved as the coupling moves it in r²SCAN.", "Excitons absorb light below this gap: by some tens of meV in a covalent semiconductor, by up to several tenths of an eV in an oxide, and by 1 to 4 eV where molecular ions or separate groups, such as NO₂⁻ or VO₄³⁻, hold them.", "The DFT code gives the quasiparticle levels, and our own scripts extrapolate them in plane waves and k-points and interpolate them onto a denser mesh of k-points."], "caution": "Some of these results are doubtful; see the notes after them.", "structure": {"origin_choice": 2, "cell": {"a": 11.588}, "sites": [["Y", "16c", 0, 0, 0], ["Mg", "8b", 0.375, 0.375, 0.375], ["Se", "32e", 0.2459, 0.2459, 0.2459]], "relaxed_in": "r²SCAN+rVV10", "starting_structure": "a calculated one from the Materials Project"}, "values": {"band_gap_eV": 2.98, "gap_type": "direct", "valence_top_at": "Γ", "conduction_bottom_at": "Γ", "least_direct_gap_eV": 2.98, "numerical_error_eV": 0.07, "quasiparticle_weight_at_valence_top": 0.78, "quasiparticle_weight_at_conduction_bottom": 0.8, "gap_between_the_same_states_in_r²SCAN_eV": 1.79, "gap_between_the_same_states_with_bare_exchange_eV": 8.2, "band_gap_with_spin_orbit_eV": 2.85, "least_direct_gap_with_spin_orbit_eV": 2.85}, "ground_state": {"method": "r²SCAN+rVV10", "program": "dft", "energy_above_hull_meV_per_atom": 7, "band_gap_eV": 1.77, "magnetic_order": "none"}, "notes_on_the_results": {"notes": ["Those differ slightly, which adds to the error of any difference between the runs, and can by itself fail a check.", "G₀W₀ starts from r²SCAN without rVV10, whose gap on this structure is 1.79 eV.", "On 16 k-points, with the screening and the empty bands cut off at 100 eV, G₀W₀'s gap is an unconverged 2.67 eV. Extrapolating the mesh, from 8 and 16 points, changes that by +0.05 eV. Extrapolating the basis, by runs with harder PAW files and cutoffs of up to 260 eV on a coarser mesh, and by a remainder that is fitted to higher cutoffs in small cells, changes it by +0.26 eV. The numerical error is about ±0.07 eV, mostly from the basis."]}, "run_times": {"this_property": ["G₀W₀@r²SCAN quasiparticle energies with their ground state, 3 runs (14 atoms, 979 bands, 100 eV screening cutoff): from 11 s (1 k-point) to 28 s (16 k-points) on 4 vCPUs (AMD EPYC), summing to 64 s.", "G₀W₀@r²SCAN quasiparticle energies with their ground state (14 atoms, 1 k-point, 1,046 bands, 105 eV screening cutoff): 3.1 min on 4 vCPUs (AMD EPYC).", "G₀W₀@r²SCAN quasiparticle energies with their ground state, 2 runs (14 atoms, 1 k-point): 1.7 min (1,968 bands, 165 eV screening cutoff) and 5.3 min (3,800 bands, 260 eV screening cutoff) on 16 vCPUs (AMD EPYC).", "r²SCAN+rVV10 single point with band energies (14 atoms, 3×3×3 k-mesh, bands at 1 k-point): 7 s on 4 vCPUs (AMD EPYC).", "r²SCAN single point, 2 runs (14 atoms): 11 s (3×3×3 k-mesh) and 12 s (5×5×5 k-mesh) on 4 vCPUs (AMD EPYC).", "r²SCAN single point with band energies, 2 runs (14 atoms, 3×3×3 k-mesh): 8 s (bands at 2 k-points) and 14 s (bands at 22 k-points) on 4 vCPUs (AMD EPYC).", "r²SCAN+SOC single point with band energies (14 atoms, 3×3×3 k-mesh, with a search for the band edges over many further k-points): 12 s on 16 vCPUs (AMD EPYC).", "Together these used 2.3 vCPU-hours."]}}